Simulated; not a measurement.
{"pair": "N–Cl", "atomic_numbers": [7, 17], "series": ["Short-range repulsion between N and another atom", "Short-range repulsion between Cl and another atom"], "about": "The energy of two neutral atoms as they're pushed together, over that of the separate atoms in the same method. It sets how an ion scatters and slows in plasma etching, sputtering and implantation. Each value is that of the lowest electronic state found with the nuclei at rest. A real collision can be too fast to stay in that state, and can eject electrons, and in a solid the neighbours change the last few eV.", "method": "All-electron calculations in PySCF, spin-unrestricted, with scalar relativity (spin-free X2C), Gaussian nuclei, density fitting and no spin–orbit coupling. The basis is Dyall's uncontracted all-electron triple-zeta one, to which we added even-tempered diffuse functions, and d and f functions in its gaps. It has no counterpoise correction. Of the functionals, r²SCAN is the main one, and only ωB97M-V has a term for dispersion.", "search": "At each distance r²SCAN searched the spins and the numbers of filled σ, π, δ and φ orbitals, in the like double-zeta basis, with real orbitals and the symmetry C2v. It moved one electron at a time, tried the neighbouring distances' configurations and orbitals, and tried opposite spins on the two atoms. The other methods ranked up to twelve of its configurations within 2 eV of its lowest, in that basis. Its own lowest few and each of theirs were then run in the triple-zeta basis, where each method gives its lowest. They all start from r²SCAN's orbitals, so they can miss a state that it puts higher or lacks, as where Hartree–Fock would part the two spins further, or slide into another of the same symmetry. No solution's stability was tested, so one may be a saddle point, and too high. For each free atom, up to eight within 2 eV were run in every method. A d-block atom was also run from every high-spin filling of its s and d orbitals, and of their hybrids. Under about 100 eV, Hartree–Fock then made a like search of its own for the pair, and gives the lower of its two results. MP2 and CCSD(T) weren't run on that search's states.", "correlated_methods": "CCSD(T) is unrestricted MP2 in the triple-zeta basis, plus the difference between CCSD(T) and MP2 in the double-zeta one, without its highest empty orbitals. For the pair it's the lowest over the configurations that are lowest in r²SCAN, ωB97M-V or MP2. A run with an amplitude over 0.6 has broken down, and isn't counted, for the pair or for an atom. CCSD(T) also needs the same Hartree–Fock determinant in both bases. So under 100 eV it isn't given where a jump in the difference between their MP2 correlation energies suggests otherwise, as at about 0.2% of points. MP2 and CCSD(T) correlate all 24 electrons.", "formulas": "ZBL, Kr–C and Molière aren't calculations of this pair. They're the general screened Coulomb formulas that simulators of sputtering and implantation use, with the last two on Firsov's screening length, as in SDTrimSP's manual (Mutzke et al., report IPP 2019-02).", "numerical_checks": "A sample of 89 pairs was searched again, about twice as widely. Atoms with open d shells are the hardest to search, and there is one such atom in 39 of those pairs, and two in 14. Of the sample's 1845 distances, the second search was over 0.05 eV lower at 5 (at worst by 0.08 eV, for Mg–La at 2.2 Å, or 4% of its energy of 2.11 eV), and the first at 4 (at worst by 0.12 eV, for Br–Zr at 2 Å, or 7.1% of its energy of -1.67 eV). At 24 test geometries of 12 pairs, a much finer grid, exact integrals on the same density, and dropping fewer nearly dependent functions each moved r²SCAN's repulsion by at most 0.004 eV, and at most 0.7%.", "lab_check": "This sort of pair hasn't been checked against measurements, which we have only for pairs of noble gases. Pairs of noble gases missed our check against 26 curves of 14 pairs, which were fitted to the scattering of fast beams between 1954 and 1974, and mostly come from one review (Leonas, Sov. Phys. Usp. 15, 266 (1973)). At the middles of those curves, from 0.4 to 78 eV, r²SCAN's closest approach is off by a mean 5.4% (the mark was 5%, the signed mean is +3.7% and the worst 13%), CCSD(T)'s by 5.4% and the ZBL formula's by 9.7%. In its changes between pairs, of a mean 0.61 Å, r²SCAN is off by 21% (the mark was a third), with the right sign in 219 of the 222 over 0.1 Å.", "free_atoms_in_r²SCAN": {"N": {"spin": 3, "highest_filled_level_eV": -8.89}, "Cl": {"spin": 1, "highest_filled_level_eV": -8.44}}, "energies_eV": [{"distance_Å": 0.1, "r²SCAN": 8947.0, "LDA": 8938.2, "PBE0": 8946.3, "ωB97M-V": 8948.8, "Hartree–Fock": 8956.0, "MP2": 8947.7, "CCSD(T)": 8948.8, "ZBL": 8599.0, "Kr–C": 8965.6, "Molière": 8555.8}, {"distance_Å": 0.125, "r²SCAN": 6291.9, "LDA": 6282.3, "PBE0": 6291.0, "ωB97M-V": 6293.2, "Hartree–Fock": 6300.6, "MP2": 6292.2, "CCSD(T)": 6293.5, "ZBL": 6000.7, "Kr–C": 6280.2, "Molière": 6005.2}, {"distance_Å": 0.15, "r²SCAN": 4660.1, "LDA": 4649.9, "PBE0": 4659.2, "ωB97M-V": 4661.1, "Hartree–Fock": 4669.2, "MP2": 4660.6, "CCSD(T)": 4662.2, "ZBL": 4394.6, "Kr–C": 4621.5, "Molière": 4425.5}, {"distance_Å": 0.2, "r²SCAN": 2802.8, "LDA": 2793.5, "PBE0": 2802.2, "ωB97M-V": 2803.9, "Hartree–Fock": 2812.8, "MP2": 2804.3, "CCSD(T)": 2805.6, "ZBL": 2587.0, "Kr–C": 2758.1, "Molière": 2650.0}, {"distance_Å": 0.25, "r²SCAN": 1792.4, "LDA": 1784.7, "PBE0": 1791.8, "ωB97M-V": 1793.3, "Hartree–Fock": 1800.3, "MP2": 1793.4, "CCSD(T)": 1794.3, "ZBL": 1650.7, "Kr–C": 1791.5, "Molière": 1734.1}, {"distance_Å": 0.3, "r²SCAN": 1190.9, "LDA": 1184.3, "PBE0": 1190.4, "ωB97M-V": 1191.5, "Hartree–Fock": 1197.1, "MP2": 1191.3, "CCSD(T)": 1192.1, "ZBL": 1111.1, "Kr–C": 1229.6, "Molière": 1206.3}, {"distance_Å": 0.35, "r²SCAN": 820.3, "LDA": 814.5, "PBE0": 819.9, "ωB97M-V": 820.8, "Hartree–Fock": 825.7, "MP2": 820.5, "CCSD(T)": 821.2, "ZBL": 777.7, "Kr–C": 877.2, "Molière": 877.3}, {"distance_Å": 0.4, "r²SCAN": 585.7, "LDA": 580.3, "PBE0": 585.4, "ωB97M-V": 586.1, "Hartree–Fock": 590.7, "MP2": 585.9, "CCSD(T)": 586.5, "ZBL": 561.1, "Kr–C": 644.1, "Molière": 659.9}, {"distance_Å": 0.45, "r²SCAN": 433.0, "LDA": 428.0, "PBE0": 432.7, "ωB97M-V": 433.4, "Hartree–Fock": 437.8, "MP2": 433.3, "CCSD(T)": 433.8, "ZBL": 414.8, "Kr–C": 483.6, "Molière": 509.2}, {"distance_Å": 0.5, "r²SCAN": 330.4, "LDA": 325.8, "PBE0": 330.1, "ωB97M-V": 330.7, "Hartree–Fock": 335.1, "MP2": 330.8, "CCSD(T)": 331.3, "ZBL": 313.0, "Kr–C": 369.8, "Molière": 400.7}, {"distance_Å": 0.6, "r²SCAN": 205.0, "LDA": 201.7, "PBE0": 204.8, "ωB97M-V": 205.5, "Hartree–Fock": 208.9, "MP2": 205.6, "CCSD(T)": 206.0, "ZBL": 187.1, "Kr–C": 225.8, "Molière": 259.2}, {"distance_Å": 0.7, "r²SCAN": 122.1, "LDA": 119.4, "PBE0": 121.9, "ωB97M-V": 122.3, "Hartree–Fock": 125.3, "MP2": 122.2, "CCSD(T)": 122.6, "ZBL": 117.7, "Kr–C": 144.3, "Molière": 174.5}, {"distance_Å": 0.8, "r²SCAN": 68.4, "LDA": 66.15, "PBE0": 68.18, "ωB97M-V": 68.55, "Hartree–Fock": 71.22, "MP2": 68.46, "CCSD(T)": 68.82, "ZBL": 76.86, "Kr–C": 95.56, "Molière": 120.7}, {"distance_Å": 0.9, "r²SCAN": 36.54, "LDA": 34.63, "PBE0": 36.39, "ωB97M-V": 36.68, "Hartree–Fock": 39.25, "MP2": 36.64, "CCSD(T)": 36.99, "ZBL": 51.69, "Kr–C": 65.12, "Molière": 85.02}, {"distance_Å": 1.0, "r²SCAN": 18.29, "LDA": 16.59, "PBE0": 18.17, "ωB97M-V": 18.41, "Hartree–Fock": 21.0, "MP2": 18.43, "CCSD(T)": 18.76, "ZBL": 35.59, "Kr–C": 45.42, "Molière": 60.75}, {"distance_Å": 1.1, "r²SCAN": 8.012, "LDA": 6.455, "PBE0": 7.924, "ωB97M-V": 8.13, "Hartree–Fock": 10.75, "MP2": 8.194, "CCSD(T)": 8.487, "ZBL": 24.98, "Kr–C": 32.29, "Molière": 43.88}, {"distance_Å": 1.2, "r²SCAN": 2.337, "LDA": 0.886, "PBE0": 2.271, "ωB97M-V": 2.46, "Hartree–Fock": 5.09, "MP2": 2.584, "CCSD(T)": 2.816, "ZBL": 17.81, "Kr–C": 23.31, "Molière": 31.98}, {"distance_Å": 1.3, "r²SCAN": -0.706, "LDA": -2.067, "PBE0": -0.749, "ωB97M-V": -0.571, "Hartree–Fock": 2.011, "MP2": -0.377, "CCSD(T)": -0.223, "ZBL": 12.89, "Kr–C": 17.05, "Molière": 23.47}, {"distance_Å": 1.4, "r²SCAN": -2.249, "LDA": -3.528, "PBE0": -2.268, "ωB97M-V": -2.099, "Hartree–Fock": 0.396, "MP2": -1.842, "CCSD(T)": -1.762, "ZBL": 9.439, "Kr–C": 12.6, "Molière": 17.33}], "closest_approach": {"about": "The turning point of a head-on collision with that energy in the centre-of-mass frame, by interpolating each method's energies.", "values": [{"energy_eV": 1, "distance_Å": {"r²SCAN": 1.236, "LDA": 1.197, "PBE0": 1.234, "ωB97M-V": 1.24, "Hartree–Fock": 1.349, "MP2": 1.245, "CCSD(T)": 1.252, "ZBL": 2.245, "Kr–C": 2.331, "Molière": 2.408}, "formulas'_errors_in_%_of_r²SCAN's_distance": {"ZBL": 81.6, "Kr–C": 88.5, "Molière": 94.8}, "of_the_methods_but_Hartree–Fock": {"spread_in_%_of_r²SCAN's_distance": 4.4, "against_ZBL": "all stop the atoms closer together"}}, {"energy_eV": 3, "distance_Å": {"r²SCAN": 1.185, "LDA": 1.154, "PBE0": 1.183, "ωB97M-V": 1.187, "Hartree–Fock": 1.262, "MP2": 1.19, "CCSD(T)": 1.196, "ZBL": 1.803, "Kr–C": 1.911, "Molière": 2.008}, "formulas'_errors_in_%_of_r²SCAN's_distance": {"ZBL": 52.2, "Kr–C": 61.3, "Molière": 69.5}, "of_the_methods_but_Hartree–Fock": {"spread_in_%_of_r²SCAN's_distance": 3.5, "against_ZBL": "all stop the atoms closer together"}}, {"energy_eV": 10, "distance_Å": {"r²SCAN": 1.075, "LDA": 1.058, "PBE0": 1.074, "ωB97M-V": 1.077, "Hartree–Fock": 1.11, "MP2": 1.077, "CCSD(T)": 1.081, "ZBL": 1.381, "Kr–C": 1.479, "Molière": 1.586}, "formulas'_errors_in_%_of_r²SCAN's_distance": {"ZBL": 28.4, "Kr–C": 37.5, "Molière": 47.4}, "of_the_methods_but_Hartree–Fock": {"spread_in_%_of_r²SCAN's_distance": 2.1, "against_ZBL": "all stop the atoms closer together"}}, {"energy_eV": 30, "distance_Å": {"r²SCAN": 0.93, "LDA": 0.921, "PBE0": 0.929, "ωB97M-V": 0.93, "Hartree–Fock": 0.944, "MP2": 0.93, "CCSD(T)": 0.932, "ZBL": 1.048, "Kr–C": 1.122, "Molière": 1.22}, "formulas'_errors_in_%_of_r²SCAN's_distance": {"ZBL": 12.7, "Kr–C": 20.7, "Molière": 31.3}, "of_the_methods_but_Hartree–Fock": {"spread_in_%_of_r²SCAN's_distance": 1.2, "against_ZBL": "all stop the atoms closer together"}}, {"energy_eV": 100, "distance_Å": {"r²SCAN": 0.736, "LDA": 0.731, "PBE0": 0.735, "ωB97M-V": 0.736, "Hartree–Fock": 0.741, "MP2": 0.736, "CCSD(T)": 0.736, "ZBL": 0.737, "Kr–C": 0.789, "Molière": 0.853}, "formulas'_errors_in_%_of_r²SCAN's_distance": {"ZBL": 0.2, "Kr–C": 7.2, "Molière": 16.0}, "of_the_methods_but_Hartree–Fock": {"spread_in_%_of_r²SCAN's_distance": 0.7, "against_ZBL": "all stop the atoms closer together"}}, {"energy_eV": 300, "distance_Å": {"r²SCAN": 0.519, "LDA": 0.516, "PBE0": 0.519, "ωB97M-V": 0.52, "Hartree–Fock": 0.522, "MP2": 0.52, "CCSD(T)": 0.52, "ZBL": 0.508, "Kr–C": 0.541, "Molière": 0.565}, "formulas'_errors_in_%_of_r²SCAN's_distance": {"ZBL": -2.2, "Kr–C": 4.2, "Molière": 8.8}, "of_the_methods_but_Hartree–Fock": {"spread_in_%_of_r²SCAN's_distance": 0.7, "against_ZBL": "all stop the atoms farther apart"}}, {"energy_eV": 1000, "distance_Å": {"r²SCAN": 0.3228, "LDA": 0.322, "PBE0": 0.3228, "ωB97M-V": 0.3229, "Hartree–Fock": 0.3236, "MP2": 0.3229, "CCSD(T)": 0.323, "ZBL": 0.3143, "Kr–C": 0.33, "Molière": 0.3287}, "formulas'_errors_in_%_of_r²SCAN's_distance": {"ZBL": -2.7, "Kr–C": 2.2, "Molière": 1.8}, "of_the_methods_but_Hartree–Fock": {"spread_in_%_of_r²SCAN's_distance": 0.3, "against_ZBL": "all stop the atoms farther apart"}}, {"energy_eV": 3000, "distance_Å": {"r²SCAN": 0.1928, "LDA": 0.1925, "PBE0": 0.1928, "ωB97M-V": 0.1929, "Hartree–Fock": 0.1932, "MP2": 0.1929, "CCSD(T)": 0.1929, "ZBL": 0.1851, "Kr–C": 0.1911, "Molière": 0.1869}, "formulas'_errors_in_%_of_r²SCAN's_distance": {"ZBL": -4.0, "Kr–C": -0.9, "Molière": -3.1}, "of_the_methods_but_Hartree–Fock": {"spread_in_%_of_r²SCAN's_distance": 0.2, "against_ZBL": "all stop the atoms farther apart"}}]}, "momentum_transfer_cross_section": {"about": "The classical scattering integral of 1 − cos θ over the impact area, at that energy in the centre-of-mass frame, by our own quadrature. A calculated curve counts only where it's positive, so the pair's attraction is left out. The nuclear stopping is the energy that the moving atom loses to one at rest, integrated over the impact area, and so is that area times half its loss in a head-on collision. It's for the elements' mean masses, and leaves out electronic stopping.", "values": [{"energy_eV": 100, "area_Å²": {"r²SCAN": 2.01, "LDA": 1.99, "PBE0": 2.01, "ωB97M-V": 2.01, "Hartree–Fock": 2.04, "MP2": 2.01, "CCSD(T)": 2.01, "ZBL": 2.16, "Kr–C": 2.47, "Molière": 2.93}, "formulas'_errors_in_%_of_r²SCAN's_area": {"ZBL": 7.2, "Kr–C": 23.0, "Molière": 45.6}, "nuclear_stopping": {"N on Cl": {"energy_in_the_laboratory_eV": 140, "eV_Å²": {"r²SCAN": 114.0, "ZBL": 122.0}}, "Cl on N": {"energy_in_the_laboratory_eV": 353, "eV_Å²": {"r²SCAN": 288.0, "ZBL": 309.0}}}}, {"energy_eV": 300, "area_Å²": {"r²SCAN": 1.14, "LDA": 1.13, "PBE0": 1.14, "ωB97M-V": 1.14, "Hartree–Fock": 1.15, "MP2": 1.14, "CCSD(T)": 1.14, "ZBL": 1.07, "Kr–C": 1.22, "Molière": 1.39}, "formulas'_errors_in_%_of_r²SCAN's_area": {"ZBL": -6.1, "Kr–C": 7.2, "Molière": 21.7}, "nuclear_stopping": {"N on Cl": {"energy_in_the_laboratory_eV": 419, "eV_Å²": {"r²SCAN": 194.0, "ZBL": 182.0}}, "Cl on N": {"energy_in_the_laboratory_eV": 1059, "eV_Å²": {"r²SCAN": 491.0, "ZBL": 461.0}}}}, {"energy_eV": 1000, "area_Å²": {"r²SCAN": 0.464, "LDA": 0.461, "PBE0": 0.464, "ωB97M-V": 0.464, "Hartree–Fock": 0.467, "MP2": 0.464, "CCSD(T)": 0.465, "ZBL": 0.44, "Kr–C": 0.493, "Molière": 0.511}, "formulas'_errors_in_%_of_r²SCAN's_area": {"ZBL": -5.2, "Kr–C": 6.2, "Molière": 10.2}, "nuclear_stopping": {"N on Cl": {"energy_in_the_laboratory_eV": 1395, "eV_Å²": {"r²SCAN": 263.0, "ZBL": 249.0}}, "Cl on N": {"energy_in_the_laboratory_eV": 3531, "eV_Å²": {"r²SCAN": 665.0, "ZBL": 630.0}}}}, {"energy_eV": 3000, "area_Å²": {"r²SCAN": 0.182, "LDA": 0.181, "PBE0": 0.182, "ωB97M-V": 0.182, "Hartree–Fock": 0.182, "MP2": 0.182, "CCSD(T)": 0.182, "ZBL": 0.168, "Kr–C": 0.183, "Molière": 0.179}, "formulas'_errors_in_%_of_r²SCAN's_area": {"ZBL": -7.4, "Kr–C": 0.6, "Molière": -1.7}, "nuclear_stopping": {"N on Cl": {"energy_in_the_laboratory_eV": 4185, "eV_Å²": {"r²SCAN": 309.0, "ZBL": 286.0}}, "Cl on N": {"energy_in_the_laboratory_eV": 10593, "eV_Å²": {"r²SCAN": 781.0, "ZBL": 723.0}}}}]}, "electronic_states": {"about": "In r²SCAN. The screening is the energy as a share of the bare nuclei's repulsion. The spin is the excess of electrons with one spin over those with the other, or 2S. Where S² is well over S(S + 1), the determinant mixes several spin states, and its spin needn't be the true ground state's. Other methods' spins are given where their lowest configuration's differs. A dipole is positive if the second atom's end is. The next configuration's energy is over the lowest's, and is given only where one that was run lies within 1 eV. It has to differ in its numbers of σ, π, δ or φ electrons, or of doubly filled orbitals.", "values": [{"distance_Å": 0.1, "screening": 0.522, "electrons": "13 σ, 11 π", "spin": 2, "S²": 2.02, "highest_filled_level_eV": -2.96, "dipole_D": 3.27, "spin_in_other_methods": {"LDA": 0, "Hartree–Fock": 4}, "next_configuration_eV": 0.5, "starts_tried": 17}, {"distance_Å": 0.125, "screening": 0.459, "electrons": "13 σ, 11 π", "spin": 2, "S²": 2.01, "highest_filled_level_eV": -3.02, "dipole_D": 3.05, "spin_in_other_methods": {"LDA": 0, "MP2": 0}, "next_configuration_eV": 0.42, "starts_tried": 16}, {"distance_Å": 0.15, "screening": 0.408, "electrons": "12 σ, 12 π", "spin": 0, "S²": 0.0, "highest_filled_level_eV": -1.6, "dipole_D": -4.0, "spin_in_other_methods": {"Hartree–Fock": 2}, "next_configuration_eV": 0.31, "starts_tried": 12}, {"distance_Å": 0.2, "screening": 0.327, "electrons": "12 σ, 12 π", "spin": 0, "S²": 0.0, "highest_filled_level_eV": -3.38, "dipole_D": -4.58, "starts_tried": 7}, {"distance_Å": 0.25, "screening": 0.262, "electrons": "12 σ, 12 π", "spin": 0, "S²": 0.0, "highest_filled_level_eV": -4.64, "dipole_D": -4.72, "starts_tried": 6}, {"distance_Å": 0.3, "screening": 0.208, "electrons": "12 σ, 12 π", "spin": 0, "S²": 0.0, "highest_filled_level_eV": -5.05, "dipole_D": -4.7, "starts_tried": 6}, {"distance_Å": 0.35, "screening": 0.168, "electrons": "12 σ, 12 π", "spin": 0, "S²": 0.0, "highest_filled_level_eV": -5.06, "dipole_D": -4.63, "starts_tried": 6}, {"distance_Å": 0.4, "screening": 0.137, "electrons": "12 σ, 12 π", "spin": 0, "S²": 0.0, "highest_filled_level_eV": -4.93, "dipole_D": -4.57, "starts_tried": 7}, {"distance_Å": 0.45, "screening": 0.114, "electrons": "12 σ, 12 π", "spin": 0, "S²": 0.0, "highest_filled_level_eV": -4.75, "dipole_D": -4.55, "starts_tried": 8}, {"distance_Å": 0.5, "screening": 0.0964, "electrons": "12 σ, 12 π", "spin": 0, "S²": 0.0, "highest_filled_level_eV": -4.56, "dipole_D": -4.56, "starts_tried": 8}, {"distance_Å": 0.6, "screening": 0.0718, "electrons": "13 σ, 11 π", "spin": 2, "S²": 2.01, "highest_filled_level_eV": -3.93, "dipole_D": -2.64, "next_configuration_eV": 0.6, "starts_tried": 11}, {"distance_Å": 0.7, "screening": 0.0499, "electrons": "14 σ, 10 π", "spin": 2, "S²": 2.01, "highest_filled_level_eV": -5.11, "dipole_D": -0.05, "starts_tried": 10}, {"distance_Å": 0.8, "screening": 0.0319, "electrons": "14 σ, 10 π", "spin": 2, "S²": 2.0, "highest_filled_level_eV": -4.58, "dipole_D": 0.19, "starts_tried": 9}, {"distance_Å": 0.9, "screening": 0.0192, "electrons": "14 σ, 10 π", "spin": 2, "S²": 2.01, "highest_filled_level_eV": -4.55, "dipole_D": 0.64, "starts_tried": 8}, {"distance_Å": 1.0, "screening": 0.0107, "electrons": "14 σ, 10 π", "spin": 2, "S²": 2.01, "highest_filled_level_eV": -4.72, "dipole_D": 1.13, "starts_tried": 8}, {"distance_Å": 1.1, "screening": 0.00514, "electrons": "14 σ, 10 π", "spin": 2, "S²": 2.01, "highest_filled_level_eV": -4.98, "dipole_D": 1.52, "starts_tried": 8}, {"distance_Å": 1.2, "screening": 0.00164, "electrons": "14 σ, 10 π", "spin": 2, "S²": 2.01, "highest_filled_level_eV": -5.32, "dipole_D": 1.77, "starts_tried": 8}, {"distance_Å": 1.3, "screening": -0.000536, "electrons": "14 σ, 10 π", "spin": 2, "S²": 2.01, "highest_filled_level_eV": -5.71, "dipole_D": 1.83, "starts_tried": 8}, {"distance_Å": 1.4, "screening": -0.00184, "electrons": "14 σ, 10 π", "spin": 2, "S²": 2.01, "highest_filled_level_eV": -6.14, "dipole_D": 1.72, "starts_tried": 8}]}, "convergence_with_the_basis": [{"distance_Å": 0.2, "r²SCAN_eV": {"double_zeta": 2814.7, "triple_zeta": 2802.8, "quadruple_zeta": 2802.2}, "triple_over_quadruple_in_%": 0.0}, {"distance_Å": 0.5, "r²SCAN_eV": {"double_zeta": 334.9, "triple_zeta": 330.4, "quadruple_zeta": 330.3}, "triple_over_quadruple_in_%": 0.0}, {"distance_Å": 0.9, "r²SCAN_eV": {"double_zeta": 37.45, "triple_zeta": 36.54, "quadruple_zeta": 36.47}, "triple_over_quadruple_in_%": 0.2}, {"distance_Å": 1.2, "r²SCAN_eV": {"double_zeta": 2.661, "triple_zeta": 2.337, "quadruple_zeta": 2.315}, "triple_over_quadruple_in_%": 1.0}], "against_VASP": {"about": "How close VASP's PAW files can come. These are other runs than those above: r²SCAN without spin and with Fermi smearing of 0.3 eV, for the pair and its atoms, so that both codes treat spin and occupations alike. The values are free energies. VASP had its PBE-made files, a cubic box of 11 Å and the stated cutoff. Its error is against PySCF with all electrons, and includes those of its frozen cores, its overlapping spheres, its cutoff and its box, and that of PySCF's basis. The box's reached 3.5% in tests with Cs, at 3 eV. VASP's error is given as a percentage only where the all-electron repulsion is over 3 eV. A null is a run that didn't converge or finish, as VASP's may not where its spheres overlap far.", "values": [{"distance_Å": 0.6, "all_electrons_eV": 202.4, "VASP_eV": {"N and Cl at 400 eV": 196.0, "N_h_GW and Cl_h at 900 eV": 191.7}, "error_in_%": {"N and Cl at 400 eV": -3.2, "N_h_GW and Cl_h at 900 eV": -5.3}}, {"distance_Å": 0.7, "all_electrons_eV": 120.0, "VASP_eV": {"N and Cl at 400 eV": 115.3, "N_h_GW and Cl_h at 900 eV": 113.9}, "error_in_%": {"N and Cl at 400 eV": -3.9, "N_h_GW and Cl_h at 900 eV": -5.0}}, {"distance_Å": 0.8, "all_electrons_eV": 66.12, "VASP_eV": {"N and Cl at 400 eV": 64.39, "N_h_GW and Cl_h at 900 eV": 63.29}, "error_in_%": {"N and Cl at 400 eV": -2.6, "N_h_GW and Cl_h at 900 eV": -4.3}}, {"distance_Å": 0.9, "all_electrons_eV": 34.21, "VASP_eV": {"N and Cl at 400 eV": 33.45, "N_h_GW and Cl_h at 900 eV": 32.93}, "error_in_%": {"N and Cl at 400 eV": -2.2, "N_h_GW and Cl_h at 900 eV": -3.7}}, {"distance_Å": 1.0, "all_electrons_eV": 15.9, "VASP_eV": {"N and Cl at 400 eV": 15.4, "N_h_GW and Cl_h at 900 eV": 15.36}, "error_in_%": {"N and Cl at 400 eV": -3.1, "N_h_GW and Cl_h at 900 eV": -3.4}}, {"distance_Å": 1.1, "all_electrons_eV": 5.606, "VASP_eV": {"N and Cl at 400 eV": 5.247, "N_h_GW and Cl_h at 900 eV": 5.38}, "error_in_%": {"N and Cl at 400 eV": -6.4, "N_h_GW and Cl_h at 900 eV": -4.0}}, {"distance_Å": 1.2, "all_electrons_eV": -0.053, "VASP_eV": {"N and Cl at 400 eV": -0.278, "N_h_GW and Cl_h at 900 eV": -0.158}}, {"distance_Å": 1.3, "all_electrons_eV": -3.038, "VASP_eV": {"N and Cl at 400 eV": -3.159, "N_h_GW and Cl_h at 900 eV": -3.094}}, {"distance_Å": 1.4, "all_electrons_eV": -4.489, "VASP_eV": {"N and Cl at 400 eV": -4.554, "N_h_GW and Cl_h at 900 eV": -4.523}}, {"distance_Å": 1.5, "all_electrons_eV": -5.064, "VASP_eV": {"N and Cl at 400 eV": -5.107, "N_h_GW and Cl_h at 900 eV": -5.088}}, {"distance_Å": 1.6, "all_electrons_eV": -5.143, "VASP_eV": {"N and Cl at 400 eV": -5.176, "N_h_GW and Cl_h at 900 eV": -5.161}}, {"distance_Å": 1.8, "all_electrons_eV": -4.592, "VASP_eV": {"N and Cl at 400 eV": -4.61, "N_h_GW and Cl_h at 900 eV": -4.603}}]}, "run_times": ["a free atom's levels in PySCF, in r²SCAN and then Hartree–Fock, to choose its frozen core, 2 runs (1 atoms): 2 s each on 16 vCPUs (AMD EPYC).", "all-electron runs of a free atom in PySCF: a search of its configurations in r²SCAN, and then LDA, PBE0, ωB97M-V, Hartree–Fock, MP2 and CCSD(T), 2 runs (1 atoms): 9 s each on 16 vCPUs (AMD EPYC).", "all-electron runs of the pair at each distance in PySCF: a search of its configurations in r²SCAN, and then LDA, PBE0, ωB97M-V, Hartree–Fock, MP2 and CCSD(T) (2 atoms): 510 s on 16 vCPUs (AMD EPYC).", "a search of the pair's configurations, in all-electron Hartree–Fock in PySCF (2 atoms): 21 s on 16 vCPUs (AMD EPYC).", "all-electron r²SCAN single points without spin in PySCF, of the pair and its atoms (2 atoms): 23 s on 16 vCPUs (AMD EPYC)."]}